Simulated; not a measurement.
{"formula": "Li2VOF4", "space_group": "Cc", "property": "a calculation that gave no result", "of": {"calculation": "magnetocrystalline anisotropy", "settings": {"functional": "r2SCAN", "self-consistent": false}}, "method": {"name": "magnetocrystalline anisotropy, for the crystal as relaxed in r²SCAN+U (U = 1 eV on V)", "program": "dft"}, "notes": ["The remaining notes are on the crystal's structure and ground state.", "In our tests on five chlorides and bromides, the gap in r²SCAN with a U was up to 1.5 eV too narrow. We have tested no fluoride, whose gap may be several eV too narrow.", "r²SCAN+U can choose the wrong magnetic order, or give one to a crystal that really has none.", "A U can give moments to a compound with one d electron that really has none, as it does the metal SrVO₃, and VO₂, whose ions really pair."], "caution": "The crystal's structure or ground state is in some doubt; see the notes after the results.", "structure": {"cell": {"a": 3.693, "b": 9.663, "c": 9.901, "beta": 90.64}, "sites": [["Li", "4a", 0, 0.1388, 0], ["Li", "4a", 0.0031, 0.1886, 0.6751], ["V", "4a", 0.0595, 0.1349, 0.3679], ["O", "4a", 0.002, 0.3447, 0.8584], ["F", "4a", -0.0015, 0.2255, 0.188], ["F", "4a", 0.0099, 0.0508, 0.5383], ["F", "4a", 0.4906, 0.4534, 0.3056], ["F", "4a", 0.4987, 0.1965, 0.9759]], "relaxed_in": "r²SCAN+U (U = 1 eV on V)", "starting_structure": "a calculated one from the Materials Project"}, "ground_state": {"method": "r²SCAN+U", "program": "dft", "energy_above_hull_meV_per_atom": 19, "magnetic_order": "ferromagnetic", "kind_of_order_is_decided_in_this_method": false}, "notes_on_the_results": {"notes": ["The anisotropy is not settled, since second variation couldn't be solved, and self-consistent runs alone aren't made for an order of so low a symmetry. The finest k-mesh has 75 points, with a smearing of 0.05 eV.", "The remaining notes are on the crystal's structure and ground state.", "Another structure of this formula, one from the Materials Project in space group Cc too but with its atoms arranged differently, lies 12 meV per atom below the crystal.", "The magnetic order is undecided, since the lowest states are too close to rank with confidence."]}, "run_times": {"this_calculation": ["r²SCAN single point with force-theorem magnetic anisotropy, stopped by an error (16 atoms, 75 k-points, spin-polarised): 42 s on 16 vCPUs (Intel Xeon).", "r²SCAN single point (16 atoms, 75 k-points, spin-polarised): 1.8 min on 4 vCPUs (Intel Xeon).", "pymatgen, Ewald sums of magnetic dipoles: 1 s on 4 vCPUs (AMD EPYC).", "Together these used 18 vCPU-minutes."]}}